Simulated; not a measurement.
{"formula": "Cu2(PO4)F", "space_group": "C2/c", "property": "barrier to an ion's migration", "of": {"ion": "Cu", "charge": 2, "mechanism": "vacancy", "path": "the easiest"}, "method": {"name": "HSE06 in a supercell, on paths from nudged elastic bands in the learned potential PET-OMat", "program": "The DFT code, with UPET 0.3.1 and ASE 3.30 for the paths", "known_error": "In our tests on 21 barriers of charged defects in insulators, nearly all of them vacancies, HSE06 missed the measured one by 0.16 eV on average and was too low in 17, where r²SCAN missed by 0.13 eV; none of those tests was on a magnet."}, "notes": ["The barrier is the least energy, above the lowest form of one isolated vacancy, at which the hops that were found join into an endless path. The energy to make the vacancy, its binding to other defects, and zero-point motion are left out.", "The potential's own figures come from structures that the learned potential PET-OMat relaxed and DFT didn't. The potential was trained on PBE, and has no notion of charge.", "HSE06 samples the supercell's whole zone with one special k-point.", "An element's sites are numbered in the order in which the structure lists them.", "The search follows a limited number of forms and hops, and can miss a lower path.", "Fixed settings of the search for hops, unless a run says otherwise: BFGS relaxes the defect's forms to 0.015 eV/Å or for 150 steps, whichever comes first. Each hop is first relaxed halfway along, in up to 5 of the roomiest ways past the atoms in between. Only hops that may bear on a barrier, and a few more, get a band, by one of those ways. Another way gets one only if its middle lies below that band's top, so a lower way can be missed. A band starts with 5 to 9 images between its ends, and has springs of 1 eV/Å² and the improved tangent. FIRE moves it to 0.3 eV/Å or for 25 steps, and then, with its top image climbing and looser limits for the others, to 0.04 eV/Å or for 80 steps. A band that passes a resting place is split there. A top image that hasn't settled is then moved on its own, by BFGS. A hop is given up if its ends relax to other places, if over 0.12 eV/Å is left on its top image, or if an atom jumps over 2.2 Å between images. In a larger cell BFGS relaxes each form and saddle to 0.01 eV/Å or for 110 steps, with a saddle kept from moving along its unstable mode, or along its band if none is found. It counts as lost there if its fastest atom's distance to one of its 4 nearest neighbours changes by over 0.3 Å. Any band still running 120 minutes into the search is stopped, and so is any relaxation at 180 minutes.", "Fixed settings of the denser bands in PET-OMat: up to 12 hops that still have no saddle, and may decide the easiest path or the barrier that was asked for, get such bands from two starts, and keep the lower. Those have 7 to 35 images between their ends, whatever number the run has set, and springs of 5 eV/Å². FIRE moves them whole for up to 250 steps, and only then do their top images climb, by BFGS. They are given up 220 minutes into the search, and in this potential the search's other two limits on time are 180 minutes longer than usual.", "Fixed settings of DFT's correction of a hop: it takes up to 10 quasi-Newton steps, which start from the potential's force constants and move no atom over 0.2 Å. They end once the next is predicted to change the energy by under 0.02 eV, or 0.06 after the last that is allowed, and that change is added. A saddle whose first forces reach 0.15 eV/Å (rms) is also tested by a step off it, if any step is left. HSE06 takes its own such steps after the semilocal functional's, from that one's geometry and force constants wherever it has settled the cell.", "The remaining notes are on the crystal's structure and ground state.", "r²SCAN can choose the wrong magnetic order, or give one to a crystal that really has none."], "caution": "Some of these results are doubtful; see the notes after them.", "structure": {"cell": {"a": 12.71, "b": 6.179, "c": 10.051, "beta": 119.2}, "sites": [["Cu", "8f", 0.0618, 0.2422, 0.0026], ["Cu", "8f", 0.1524, 0.3832, 0.3489], ["P", "8f", 0.1717, 0.1082, 0.8013], ["O", "8f", 0.0769, 0.0738, 0.6349], ["O", "8f", 0.137, 0.3046, 0.8679], ["O", "8f", 0.1824, 0.0853, 0.402], ["O", "8f", 0.2041, 0.3466, 0.1889], ["F", "8f", 0.0256, 0.3794, 0.4042]], "relaxed_in": "r²SCAN", "starting_structure": "a measured one from the Crystallography Open Database"}, "values": {"barrier_eV": 0.91, "path_crosses_the_crystal": "along [201]", "hops_calculated_in_DFT": [{"between": "Cu1 and Cu2", "length_Å": 3.88, "saddle_above_the_lowest_form_eV": 0.74}, {"between": "Cu2 and Cu2", "length_Å": 3.38, "direction": "in the ac plane", "saddle_above_the_lowest_form_eV": 0.88}, {"between": "Cu1 and Cu1", "length_Å": 3.37, "saddle_above_the_lowest_form_eV": 0.91}, {"between": "Cu2 and Cu2", "length_Å": 3.28, "saddle_above_the_lowest_form_eV": 1.02}, {"between": "Cu1 and Cu2", "length_Å": 3.79, "saddle_above_the_lowest_form_eV": 1.13}, {"between": "Cu1 and Cu1", "length_Å": 3.54, "saddle_above_the_lowest_form_eV": 1.16}, {"between": "Cu1 and Cu2", "length_Å": 3.21, "saddle_above_the_lowest_form_eV": 1.26}], "energy_above_the_lowest_form_eV": {"Cu1": 0.0, "Cu2": 0.08}, "neighbours_of_the_moving_ion": {"at_the_limiting_saddle": "3 O at 1.82 to 1.97 Å and 1 F at 2.54 Å", "nearest_other_atom_there": "O at 2.57 Å", "nearest_O_there_had_they_not_moved": "1.63 to 2.06 Å", "nearest_O_when_it_is_on_its_lattice_site": "3 at 1.93 to 2.04 Å"}, "by_the_learned_potential_alone": {"barrier_without_size_correction_eV": 0.83, "energies_along_the_limiting_hop_without_size_correction_eV": [0.0, 0.23, 0.62, 0.78, 0.76, 0.83, 0.5, 0.1, 0.0], "limiting_hop_bows_by_Å": 1.0}}, "ground_state": {"method": "r²SCAN", "program": "dft", "energy_above_hull_meV_per_atom": 0, "magnetic_order": "antiferromagnetic"}, "notes_on_the_results": {"notes": ["The supercell has 128 atoms and repeats every 11.7 Å, with the crystal's lattice held. The vacancy is made by removing Cu²⁺, against a uniform background charge, so no polaron goes with it. The lattice is r²SCAN's, and HSE06's own could give another barrier. The potential has no notion of charge, so its own energies may be those of another charge.", "As the potential relaxes it in this supercell, without DFT, the vacancy is lowest at Cu1. It is 0.04 eV higher at Cu2.", "The barrier isn't corrected for the strain between the defect and its periodic copies, which is often worth 0.1 eV. The potential's correction, from a cell of 256 atoms (12.4 Å), wasn't applied, since its energies shift there against each other by up to 0.22 eV, which is more than strain would explain, so the cell's size may matter more than usual. With the larger cell's energies, the potential's own barrier would go from 0.83 to 0.67 eV. No elastic band was run there, and its forms and saddles were only relaxed again, so one of them may have turned into another.", "For comparison, r²SCAN by the DFT code puts the limiting saddle 0.95 eV above the same form of the vacancy, in the same supercell, where HSE06 has 0.91.", "The supercell's net moment is 1.0 μB with the vacancy at rest, and 1.0 at the saddle, where the moving Cu has 0.8. Each was started from one pattern of spins, and other states of the spins or orbitals, which weren't searched, could shift the barrier. Hops that differ only in the spins of their two sites count as one, so another of them may be lower.", "On the vacancy as r²SCAN had relaxed it, HSE06 found forces of 0.22 eV/Å (rms), and took 1 step, which moved atoms by up to 0.05 Å. On the saddle as r²SCAN had relaxed it, HSE06 found forces of 0.24 eV/Å (rms), and took 2 steps, which moved atoms by up to 0.06 Å.", "Of 13 candidate hops, the potential has a finished band for 9. With no correction for the cell's size, it has the limiting hop's top at 0.83 eV. The lowest hops that this calculation left to the potential are one from Cu1 to Cu2, of 3.98 Å, with its top at 1.08 eV; one from Cu1 to Cu2, of 3.29 Å, at 1.13 eV. Those with no finished band include one from Cu1 to Cu2, of 4.71 Å, whose roughly relaxed middle lies at 1.27 eV.", "HSE06's barrier was sought only for the easiest path. In the semilocal functional, the easiest path takes 0.95 eV, and joining hops into one network in all three directions takes 0.99 eV, by a calculation that rests partly on structures which only the potential relaxed.", "For such a defect a potential can be much farther from DFT than for a simple ion in a salt. To the potential this lattice is squeezed, with a mean pressure of 4.7 GPa, which can shift its own values. PET-OMat takes no spins as input, and learned mostly from parallel ones.", "In the supercell the potential has 0.69 eV for the saddle that limits its own easiest path, and on the same structures, with no atom moved, a second potential, MACE-MPA-0, has 0.56 eV.", "The remaining notes are on the crystal's structure and ground state.", "Without a U, the gap in r²SCAN of a compound with moments on an open d shell can be several times too narrow."]}, "run_times": {"this_property": ["PBEsol+U single point, 2 runs (64 atoms, 6 k-points, spin-polarised): 11 to 13 s each on 16 vCPUs (AMD EPYC).", "PBEsol+U search for the lowest filling of the orbitals (64 atoms, 6 k-points, spin-polarised, light settings): 17 s on 16 vCPUs (AMD EPYC).", "HSE06 single point, 2 runs (64 atoms, 2 k-points, spin-polarised): 42 to 54 s each on 16 vCPUs (AMD EPYC).", "HSE06 single point, 29 runs (127 atoms, 1 k-point, spin-polarised, charged cell): 2.3 to 3.8 min each on 32 vCPUs (AMD EPYC), summing to 89 min.", "r²SCAN single point (64 atoms, 2 k-points, spin-polarised): 26 s on 4 vCPUs (AMD EPYC).", "r²SCAN single point, 33 runs (127 atoms, 1 k-point, spin-polarised, charged cell): 27 to 49 s each on 16 vCPUs (AMD EPYC), summing to 19 min.", "The learned potential PET-OMat, relaxations and nudged elastic bands for a vacancy's hops, then single points of the smaller cell in MACE-MPA-0 (127 atoms, at least 9 paths, minima and saddles relaxed again with 255 atoms): 38 min on 16 vCPUs (AMD EPYC).", "The learned potential PET-OMat, finite-difference Hessian to precondition DFT's steps, 9 runs (127 atoms): 1.8 to 2.7 min each on 4 vCPUs (AMD EPYC), summing to 20 min.", "Together these used 65 vCPU-hours."]}}